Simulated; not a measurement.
{"step": "Mo(N(CH3)2)* → Mo(CH3NCH2)* + H*", "face": "Mo₃Si(110)", "about": "Part of a network of reactions for the thermal atomic layer deposition of Mo3Si on itself. The slab was cut from the crystal at rev-vdW-DF2's lattice (a = 4.891 Å), and is 6.7 Å thick, with its lowest 44% of atoms held and Si outermost. In rev-vdW-DF2 it had the lowest surface energy of 15 endings of 5 low-index faces that aren't polar, each in its smallest cell, at chemical potentials midway between those of the film's equilibria with its two neighbouring solids. In rev-vdW-DF2's tests of this slab with Cl, CO and an adatom, a finer k-mesh than the energies' moved an energy of adsorption by up to 0.008 eV (0.5%), a wider cell (where the site was the same) by 0.005 eV (0.3%), and more held layers by 0.05 eV (3.1%), where the percentages are of those energies' mean size.", "method": "Plane-wave PAW DFT in our DFT code. rev-vdW-DF2 made the structures and vibrations, from starts that learned potentials proposed, and r²SCAN+rVV10, optB88-vdW and RPBE are single points on those structures. optB88-vdW is close kin to rev-vdW-DF2, so their agreement shows little, and RPBE has no dispersion, so it binds large fragments too weakly. A star marks what is adsorbed. Each fragment is alone in its cell on a clean face, where a film that grows is crowded and rough. Energies are electronic, with no zero-point energy unless they say so. The slab is Mo48Si24, with its lowest 32 atoms held, in a cell of 1.35 nm² by 25 Å, with a dipole correction. Its k-mesh is 2×2 shifted for structures and 3×3 shifted for energies, which are extrapolated from a Gaussian smearing of 0.2 eV. Each energy had a search for lower electronic states. rev-vdW-DF2's also tested for a magnet, and the other methods have spin only where it found one. Wavenumbers are with the slab held still, so by the reduced mass the stretch of a bond to one of its atoms is too low, by up to about half where that atom is much the lighter. Reactants and products are each at their lowest found, and apart, from runs that aren't among those timed here. Atoms count as bonded within 1.22 times the sum of their covalent radii plus 0.1 Å, and hollows of different stacking aren't told apart.", "search": "The learned potential PET-MAD began 18 scans and 40 guesses with the bonds half made, and refined the lowest, which it also tried at 24 other places. Another learned potential climbed from 32 copies of the lowest tops. DFT tried 3 of the lowest paths, and a lower one may exist. Moves between sites and conformers are taken to be faster than the step. One calculator jumped between all these structures, which is the likely cause of any warning on its trajectory's energy.", "known_errors": ["Against 15 barriers of small molecules on Ru, Rh, Ir and NiAl, derived from measurements (three are those of functionals that match molecular beams, one of them RPBE), the mean absolute error was 0.41 eV (46% of the mean size) in rev-vdW-DF2, 0.50 (55%) in r²SCAN+rVV10, 0.35 (39%) in optB88-vdW and 0.16 (18%) in RPBE. On average rev-vdW-DF2 put the 7 from the gas 0.56 eV (77%) too low, the 5 splittings on the surface 0.29 eV (31%) too low and the 3 recombinations 0.28 eV (22%) too high. In rev-vdW-DF2, 29 differences between them of over 0.2 eV (0.87 on average) were 58% off, and 86% had the right sign. So rev-vdW-DF2 missed our pass mark (0.2 eV and 25%, with differences under 50% off and 85% right in sign). RPBE met it. Trends between faces are barely tested. No measured case had a halogen, a precursor or a large ligand, or was on Mo or a silicide.", "In all 26 whole reactions that were checked against tabulated enthalpies (of metal halides, carbonyls and RuO₄), all four methods put the way from the gaseous precursor to the film too far uphill, by a mean 1.6 to 1.9 eV a molecule (47% to 57% of the mean size). Their spread doesn't show this error, and how it's shared among the steps is unknown.", "A random 162 steps were searched again on PET-MAD alone, about three times as hard and from another seed. In rev-vdW-DF2 its top was over 0.1 eV lower (about 14% of a typical barrier) in 24, and that much higher in 11. Only 10 of the lower ones were converged saddles that lead to the products, and those were at most 0.5 eV lower.", "As a test of the program alone, VASP made r²SCAN+rVV10 single points on the same structures for 1099 steps of smaller fragments without spin. Its barriers differed from our DFT code's by a mean 0.004 eV (0.6% of their mean size), and by at most 0.03."], "outcome": "The top is a saddle that was converged on DFT's forces, with a negative curvature along its mode. DFT relaxations from its two sides gave the structures before and after it. Those could stop at 0.05 eV/Å, so either may be a shelf and no true minimum.", "top_above_the_reactants_eV": {"rev-vdW-DF2": 0.87, "r²SCAN+rVV10": 0.9, "optB88-vdW": 0.92, "RPBE": 0.63, "range": "0.29 eV, 35% of their mean size (0.05 eV without RPBE)"}, "reaction_energy_eV": {"rev-vdW-DF2": 0.37, "r²SCAN+rVV10": 0.39, "optB88-vdW": 0.46, "RPBE": 0.49, "range": "0.12 eV, 28% of their mean size (0.09 eV without RPBE)", "signs": "agree"}, "rates": {"about": "By transition-state theory, at kT/h over the highest in free energy of the top and the two sides, with no tunnelling, diffusion or count of equivalent paths. Where two fragments meet, a constant is per site, and is to be multiplied by both coverages. The adsorbate's atoms vibrate harmonically on a rigid slab, with imaginary modes and those under 50 cm⁻¹ raised to that, which understates the entropy of what is loosely bound.", "°C": [200, 300, 400], "forward": {"rev-vdW-DF2_zero_point_change_to_the_top_eV": -0.18, "rev-vdW-DF2_prefactor_over_the_top_at_300_°C_per_s": "4.5e+13", "log10_rate_constant_per_s": {"rev-vdW-DF2": [6.3, 7.6, 8.6], "r²SCAN+rVV10": [5.9, 7.3, 8.4], "optB88-vdW": [5.7, 7.2, 8.2], "RPBE": [8.6, 9.4, 9.9], "range": [2.9, 2.2, 1.7], "range_without_RPBE": [0.6, 0.4, 0.4]}}, "backward": {"rev-vdW-DF2_zero_point_change_to_the_top_eV": -0.06, "rev-vdW-DF2_prefactor_over_the_top_at_300_°C_per_s": "1.4e+14", "log10_rate_constant_per_s": {"rev-vdW-DF2": [9.4, 10.3, 11.0], "r²SCAN+rVV10": [9.3, 10.2, 10.9], "optB88-vdW": [9.8, 10.6, 11.2], "RPBE": [13.0, 13.1, 13.1], "range": [3.7, 2.9, 2.2], "range_without_RPBE": [0.5, 0.4, 0.3]}}}, "in_rev-vdW-DF2": {"apart": {"Mo(N(CH3)2)*": "Mo to 3 Mo and 3 Si; N to 1 Si", "Mo(CH3NCH2)*": "Mo to 3 Mo and 3 Si; N to 1 Si", "H*": "H to 3 Mo"}, "along_the_path": {"before": {"eV_against_the_top_on_the_structures_mesh": -0.82, "parting_C7–H8_Å": 1.12, "bonded": "Mo to 3 Mo and 3 Si"}, "top": {"eV_against_the_top_on_the_structures_mesh": 0.0, "parting_C7–H8_Å": 1.7, "bonded": "Mo to 3 Mo and 3 Si"}, "after": {"eV_against_the_top_on_the_structures_mesh": -0.19, "parting_C7–H8_Å": 2.42, "bonded": "Mo to 3 Mo and 3 Si; H to 1 Si"}}, "at_the_top": {"bonds_to_the_slab_Å": {"Mo1–Mo(s)": [2.48, 2.96, 3.03], "Mo1–Si(s)": [2.56, 2.67, 2.96]}, "own_bonds_Å": {"Mo1–N6": 2.0, "C2–N6": 1.45, "Mo1–C7": 2.25, "N6–C7": 1.39, "Mo1–H8": 1.79}, "bader_charge_e": 0.19, "bader_charges_e": {"Mo1": 0.73, "C2": 0.35, "N6": -1.08, "C7": 0.26}, "work_function_eV": {"clean": 4.7, "with_it": 4.23}, "d_band_centre_of_the_bonded_atoms_when_clean_eV": -0.36, "largest_move_of_a_slab_atom_Å": 0.15, "wavenumbers_cm-1": "808i 43 58 76 122 145 169 190 251 301 421 490 543 849 942 1027 1056 1083 1167 1259 1390 1419 1431 1443 1639 2884 2929 2948 3002 3012", "structure_Å": "Mo1 0.00 0.00 1.04; C2 2.08 0.02 3.48; H3 2.85 -0.53 2.93; H4 2.34 1.09 3.48; H5 2.07 -0.33 4.53; N6 0.78 -0.23 2.88; C7 -0.31 0.56 3.20; H8 -1.09 1.18 1.83; H9 -1.19 0.07 3.64; H10 -0.12 1.58 3.59; Mo(s) 0.75 -1.34 -1.57; Mo(s) -1.29 0.09 -1.62; Mo(s) 1.19 1.43 -0.59; Si(s) -1.22 2.17 0.08; Si(s) 2.73 -0.57 0.05; Si(s) -1.24 -2.02 0.08"}}, "run_times": ["a search for a fragment's poses with the learned potential PET-MAD (82 atoms): 494 s on 16 vCPUs (AMD EPYC).", "a search for a step's saddles with the learned potential PET-MAD (82 atoms): 1,315 s on 16 vCPUs (Intel Xeon).", "rev-vdW-DF2 search for a saddle and its ends in our DFT code, with the learned potential PET-MAD choosing the steps, 2 runs (82 atoms): 357 to 699 s each on 16 vCPUs (AMD EPYC).", "rev-vdW-DF2 relaxation of a slab in our DFT code (72 atoms): 31 s on 16 vCPUs (AMD EPYC).", "rev-vdW-DF2 single point on a slab in our DFT code, with a search for lower electronic states, 3 runs (72 to 82 atoms): 15 to 433 s each on 16 vCPUs (AMD EPYC).", "r²SCAN+rVV10 single point on a slab in our DFT code, with a search for lower electronic states, 2 runs (72 to 82 atoms): 108 to 166 s each on 16 vCPUs (AMD EPYC).", "optB88-vdW single point on a slab in our DFT code, with a search for lower electronic states, 2 runs (72 to 82 atoms): 43 to 52 s each on 16 vCPUs (AMD EPYC).", "RPBE single point on a slab in our DFT code, with a search for lower electronic states, 2 runs (72 to 82 atoms): 35 to 39 s each on 16 vCPUs (AMD EPYC).", "searches for saddles and their ends with a learned potential, and not DFT (82 atoms): 26 s on one shared H100.", "rev-vdW-DF2 force constants of an adsorbate by finite differences in our DFT code, 2 runs (82 atoms): 493 to 562 s each on 16 vCPUs (AMD EPYC)."]}